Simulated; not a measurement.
{"material": "amorphous Si₈₁H₁₉ at 2.291 g/cm³", "family": "covalent amorphous films", "design": {"base": "Si", "second": "H", "second_percent": 19, "third": null, "third_percent": 0, "fourth": null, "fourth_percent": 0, "packing": 102}, "nominal_atomic_percent": {"H": 19.0, "Si": 81.0}, "method": "One cell of this glass, which learned potentials quenched from the melt and DFT then relaxed. One cell's values scatter about the glass's. Springs hindered gas molecules from forming while it was hot, and where there is Si they also hinder any O from bonding to C or H. The density is an input. So fast a quench leaves far more dangling bonds than a real film has, and the composition may really crystallise or unmix. VASP then calculated the cells in r²SCAN+rVV10 at one k-point, without spin. A cell counts as relaxed if no force is over 0.15 eV/Å. A learned potential proposes how the ions follow a strain or a field, and directions in which it slides are pinned. That can leave one cell's modulus a fifth too high. The moduli are Voigt's averages, an upper bound. Neighbours are counted within 0.4 Å of the sum of their covalent radii but not across four-membered rings, and their means are over the atoms other than hydrogen. The mean bond length averages each kind of bond's median, and leaves out bonds to hydrogen. The formation energy is from the elements' crystals and molecules, whose runs had their own cutoff and k-meshes, with no correction. The electrons' responses are plain r²SCAN's. The spectrum is of independent electrons on a finer mesh, with the empty bands raised by HSE06's shift. The index is at 633 nm, from ε∞ in a finite field, with that spectrum's dispersion. A defect's absorption can pull a cell's index below √ε∞.", "check_against_measurements": {"summary": "Against measurements on deposited films, at their measured densities, this method's mean error, and its root-mean-square error in a change, were: Young's modulus 15% high and 31% (9 cases, and 4 with no value); index 31% high and 76% (10 cases, and 7 with no value); dielectric constant κ 4% low and 23% (13 cases, and 1 with no value). Over amorphous materials of all sorts, they were 1% high and 2% for 50 bond lengths, and 1% high and 13% for 53 coordination numbers. The index did no better than predicting no change. No formation energy or thermal conductivity was compared.", "properties": {"Young's modulus": {"bar": "missed, with an error in a change of 31%, against a bar of 22% and 143% for predicting no change", "least_change_taken_as_resolved": "37%"}, "dielectric constant κ": {"bar": "missed, with an error in a change of 23%, against a bar of 15% and 40% for predicting no change", "least_change_taken_as_resolved": "27%"}, "mean bond length": {"bar": "missed, with an error in a change of 2.7% among films, against a bar of 2% and 22% for predicting no change", "least_change_taken_as_resolved": "4%"}, "mean coordination number": {"bar": "missed, with an error in a change of 13% (15% among films), against a bar of 10% and 69% for predicting no change", "least_change_taken_as_resolved": "17%"}}, "failed": {"refractive index": "an error in a change of 76%, against a bar of 3.5% and 18% for predicting no change"}}, "atoms_in_the_cell": {"H": 22, "Si": 94}, "density_g_per_cm3": 2.291, "youngs_modulus_gpa": 94.621, "mean_coordination": 4.0, "mean_bond_length_angstrom": 2.329, "formation_energy_ev_per_atom": 0.265, "pressure_gpa": 4.17, "bulk_modulus_gpa": 70.444, "shear_modulus_gpa": 37.073, "hse06_gap_between_levels_at_gamma_ev": 0.193, "failures": ["It gave no response to a field. Its gap in r²SCAN is under 0.25 eV, which is too narrow for a finite field."], "structure_from_the_learned_potential": {"cubic_cell_side_angstrom": 12.45, "positions_angstrom": {"H": [[4.533, 4.701, 8.381], [10.26, 2.627, 0.089], [5.117, 2.237, 9.677], [4.11, 6.24, 10.764], [11.668, 2.536, 7.734], [9.492, 1.798, 8.105], [7.76, 2.98, 1.691], [0.838, 4.927, 0.151], [9.237, 11.664, 8.193], [1.846, 4.974, 8.466], [9.973, 2.648, 6.058], [10.375, 4.06, 9.688], [11.236, 0.847, 8.877], [10.067, 12.31, 0.037], [6.987, 3.261, 7.87], [7.62, 0.869, 8.82], [4.036, 3.979, 10.04], [8.206, 5.843, 8.291], [7.637, 1.606, 10.613], [10.007, 1.305, 10.798], [11.282, 4.574, 11.963], [7.839, 4.192, 9.817]], "Si": [[6.109, 10.356, 4.834], [1.917, 11.321, 10.434], [11.076, 1.911, 1.412], [8.571, 11.687, 2.676], [11.258, 8.372, 4.817], [9.155, 1.546, 6.686], [11.871, 7.044, 10.139], [0.095, 7.23, 6.322], [5.839, 10.118, 0.89], [11.497, 0.711, 4.096], [8.76, 3.537, 3.72], [6.513, 5.977, 12.172], [11.476, 4.921, 9.169], [3.819, 5.688, 7.525], [9.902, 4.227, 12.367], [6.149, 11.501, 6.881], [7.21, 10.584, 10.342], [11.139, 0.49, 10.306], [0.503, 10.535, 8.76], [2.247, 3.121, 1.937], [0.165, 12.015, 6.962], [8.004, 9.898, 12.394], [12.396, 0.03, 1.979], [0.913, 0.889, 11.041], [3.792, 0.279, 0.654], [4.597, 10.364, 8.144], [9.16, 7.944, 0.305], [3.722, 2.18, 3.486], [10.522, 12.121, 5.952], [7.801, 11.883, 8.52], [1.858, 10.254, 3.489], [8.191, 9.717, 4.033], [11.017, 5.561, 7.016], [2.048, 11.408, 1.479], [1.877, 9.747, 12.126], [11.123, 10.598, 10.238], [1.375, 8.677, 7.619], [1.166, 4.224, 9.567], [1.559, 6.412, 4.72], [5.041, 1.114, 6.768], [10.953, 10.689, 1.766], [7.38, 8.634, 9.196], [2.863, 7.394, 8.815], [5.153, 8.2, 8.742], [4.559, 4.242, 4.134], [8.996, 8.737, 7.519], [4.517, 8.703, 5.24], [4.127, 1.448, 8.899], [4.052, 11.787, 9.816], [6.172, 11.495, 2.815], [10.35, 6.351, 3.809], [2.967, 7.212, 1.648], [6.924, 2.517, 6.574], [1.862, 2.05, 9.278], [1.665, 2.815, 5.845], [7.281, 6.262, 5.52], [9.494, 1.384, 3.078], [11.416, 7.571, 12.362], [6.793, 4.095, 4.85], [2.887, 8.148, 3.747], [2.48, 2.019, 12.356], [1.799, 5.315, 11.528], [0.038, 3.565, 2.323], [0.49, 1.803, 7.497], [3.576, 3.855, 11.436], [5.195, 4.298, 0.504], [7.754, 6.615, 1.555], [11.904, 9.819, 12.264], [3.695, 5.009, 2.099], [5.041, 7.376, 11.006], [2.878, 4.76, 5.674], [12.267, 2.856, 4.491], [7.097, 1.001, 11.853], [3.145, 1.091, 5.37], [9.756, 9.919, 5.683], [0.578, 7.446, 1.58], [8.116, 7.418, 3.673], [12.303, 9.232, 2.964], [1.908, 11.574, 5.416], [10.535, 4.316, 5.123], [8.736, 7.336, 10.541], [5.235, 1.052, 2.264], [6.51, 2.494, 1.03], [5.453, 11.772, 11.647], [8.655, 12.034, 0.41], [9.348, 5.019, 2.008], [10.339, 8.61, 9.366], [1.651, 7.5, 10.774], [8.902, 6.471, 7.132], [0.037, 5.772, 3.017], [3.011, 9.906, 6.549], [8.278, 5.094, 10.916], [4.014, 8.72, 0.193], [5.408, 7.093, 6.629]]}}, "structure_relaxed_by_dft": {"cubic_cell_side_angstrom": 12.45, "positions_angstrom": {"H": [[4.619, 4.664, 8.401], [10.057, 2.658, 0.134], [5.124, 2.268, 9.708], [4.098, 6.234, 10.739], [11.652, 2.51, 7.727], [9.527, 1.86, 8.1], [7.841, 3.085, 1.556], [0.816, 4.904, 0.159], [9.24, 11.569, 8.142], [1.848, 4.984, 8.492], [10.024, 2.594, 5.989], [10.388, 4.02, 9.698], [11.172, 0.798, 8.823], [10.067, 12.34, 0.037], [7.036, 3.259, 7.869], [7.699, 0.845, 8.786], [3.999, 4.013, 10.016], [8.204, 5.82, 8.27], [7.584, 1.62, 10.554], [9.973, 1.3, 10.786], [11.297, 4.548, 11.965], [7.865, 4.145, 9.822]], "Si": [[6.085, 10.379, 4.841], [1.896, 11.313, 10.445], [11.091, 1.886, 1.598], [8.47, 11.671, 2.638], [11.276, 8.381, 4.804], [9.191, 1.558, 6.685], [11.857, 7.037, 10.165], [0.095, 7.228, 6.328], [5.801, 10.165, 0.897], [11.512, 0.704, 4.07], [8.78, 3.561, 3.718], [6.502, 5.962, 12.163], [11.468, 4.905, 9.174], [3.894, 5.652, 7.548], [9.925, 4.218, 12.42], [6.134, 11.507, 6.889], [7.177, 10.559, 10.305], [11.094, 0.477, 10.266], [0.512, 10.513, 8.755], [2.238, 3.146, 1.9], [0.159, 11.998, 6.954], [7.945, 9.894, 12.391], [12.409, 12.409, 1.988], [0.869, 0.875, 11.015], [3.8, 0.368, 0.683], [4.561, 10.405, 8.166], [9.15, 7.973, 0.301], [3.673, 2.179, 3.46], [10.503, 12.106, 5.934], [7.82, 11.843, 8.506], [1.918, 10.248, 3.487], [8.156, 9.732, 4.019], [11.043, 5.523, 7.014], [2.124, 11.469, 1.524], [1.897, 9.797, 12.183], [11.149, 10.581, 10.254], [1.38, 8.647, 7.631], [1.166, 4.219, 9.581], [1.587, 6.403, 4.757], [5.053, 1.138, 6.77], [10.941, 10.641, 1.762], [7.421, 8.603, 9.167], [2.847, 7.334, 8.826], [5.081, 8.269, 8.819], [4.557, 4.23, 4.115], [9.022, 8.685, 7.483], [4.541, 8.696, 5.295], [4.14, 1.486, 8.905], [4.024, 11.827, 9.852], [6.093, 11.545, 2.835], [10.338, 6.407, 3.802], [3.004, 7.215, 1.66], [6.959, 2.524, 6.562], [1.863, 2.046, 9.263], [1.678, 2.805, 5.836], [7.28, 6.271, 5.507], [9.414, 1.352, 3.144], [11.42, 7.551, 12.405], [6.79, 4.095, 4.827], [2.925, 8.128, 3.781], [2.43, 2.03, 12.324], [1.794, 5.311, 11.558], [0.047, 3.607, 2.31], [0.485, 1.796, 7.484], [3.551, 3.851, 11.412], [5.188, 4.268, 0.475], [7.701, 6.662, 1.536], [11.921, 9.805, 12.285], [3.711, 5.012, 2.078], [5.019, 7.372, 11.023], [2.912, 4.742, 5.704], [12.277, 2.85, 4.477], [7.105, 0.999, 11.815], [3.164, 1.074, 5.36], [9.746, 9.907, 5.66], [0.62, 7.424, 1.597], [8.053, 7.452, 3.657], [12.348, 9.236, 2.962], [1.908, 11.573, 5.41], [10.569, 4.359, 5.078], [8.747, 7.302, 10.547], [5.268, 1.139, 2.28], [6.567, 2.516, 0.998], [5.435, 11.799, 11.659], [8.658, 12.034, 0.377], [9.321, 5.091, 2.024], [10.352, 8.609, 9.355], [1.654, 7.493, 10.787], [8.923, 6.415, 7.104], [0.047, 5.787, 3.062], [2.994, 9.904, 6.562], [8.289, 5.054, 10.925], [4.022, 8.74, 0.209], [5.468, 7.12, 6.713]]}}, "run_times": ["melt and quenches on learned NEPs in LAMMPS, and an anneal on PET-MAD-S 1.6, 6 runs (115 to 116 atoms): 3,124 to 3,694 s each on 4 vCPUs (AMD EPYC, Intel Xeon).", "r²SCAN+rVV10 relaxation in VASP, 6 runs (115 to 116 atoms): 187 to 711 s each on 16 vCPUs (AMD EPYC, Intel Xeon).", "r²SCAN response to a field in VASP, 3 runs (115 to 116 atoms): 740 to 1,409 s each on 16 vCPUs (AMD EPYC, Intel Xeon).", "r²SCAN+rVV10 force constants in VASP, 3 runs (115 to 116 atoms): 286 to 499 s each on 16 vCPUs (AMD EPYC, Intel Xeon).", "r²SCAN+rVV10 elastic constants in VASP, 6 runs (115 to 116 atoms): 367 to 789 s each on 16 vCPUs (AMD EPYC, Intel Xeon).", "HSE06 levels in VASP, 4 runs (115 to 116 atoms): 39 to 74 s each on 16 vCPUs (AMD EPYC, Intel Xeon).", "r²SCAN optical spectrum in VASP, 4 runs (115 to 116 atoms): 174 to 295 s each on 16 vCPUs (AMD EPYC, Intel Xeon).", "r²SCAN response to a field in VASP, with no result: 29 s on 16 vCPUs (Intel Xeon)."]}